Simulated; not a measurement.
{"formula": "Hf2Pd9Cu", "space_group": "P4/mmm", "property": "optical response and colour of a metal", "method": {"name": "r²SCAN", "program": "dft", "known_error": "In our tests on 21 metals, its reflectance near 633 nm missed the measured one by 4 percentage points in the median, but by 19 to 28 in copper, TiN and AuAl₂, and in an earlier test by 38 in VN."}, "notes": ["The spectrum is that of independent particles, without local fields or spin–orbit coupling. The free electrons' damping isn't calculated, but taken as 0.1 eV. The transitions between bands are smeared by 0.1 eV, and their lifetimes, which would smooth peaks and dips, are left out.", "A reflectance is a flat surface's at normal incidence, and the colour is that of its mirror reflection in daylight. They and ε are means over polarisations. The film is free-standing and has that mean ε, and the sunlight is AM1.5G. The sphere is far smaller than the wavelength, and a value for a range is a mean over photon energy.", "The lowest plasmon is taken as the first energy at which ε₁ rises through zero with an ε₂ under 2, or under 5 if that zero is sharp. The strongest peak of energy loss can lie far higher. Over 8 eV ε₁ often grazes zero, so the plasmon can be many eV wide, and another zero could have counted. Its energy hasn't been tested against measurement."], "structure": {"cell": {"a": 3.956, "c": 11.74}, "sites": [["Hf", "2g", 0, 0, 0.3252], ["Pd", "1c", 0.5, 0.5, 0], ["Pd", "2e", 0, 0.5, 0.5], ["Pd", "2h", 0.5, 0.5, 0.3325], ["Pd", "4i", 0, 0.5, 0.1632], ["Cu", "1a", 0, 0, 0]], "relaxed_in": "r²SCAN", "starting_structure": "a calculated one from the Alexandria database"}, "values": {"unscreened_plasma_energy_of_free_electrons_eV": 3.89, "least_unscreened_plasma_energy_over_polarisations_eV": 2.38, "polarisation_of_plasmon_and_onset": "across c", "lowest_plasmon_eV": 9.42, "interband_onset_eV": null, "reflectance_percent": {"450 nm": 63, "550 nm": 59, "633 nm": 53, "650 nm": 52}, "permittivity_at_633_nm": {"ε1": 19, "ε2": 26}, "interband_ε2": {"0.5 eV": 39, "0.75 eV": 38, "1 eV": 19, "1.25 eV": 15, "1.5 eV": 16, "2 eV": 28, "3 eV": 17, "5 eV": 7.9}, "colour_CIELAB": {"L*": 81, "a*": -4, "b*": -3, "C*": 5}, "sunlight_absorbed_by_an_opaque_piece_percent": 44, "daylight_through_a_10_nm_film_percent": 12, "width_of_hyperbolic_range_eV": 0.0, "absorption_of_a_small_sphere_in_water_um2_per_um3": {"400 to 700 nm": 9.6, "700 to 1350 nm": 5.3}, "mean_interband_ε2_from_800_to_2500_nm": 24}, "ground_state": {"method": "r²SCAN", "program": "dft", "energy_above_hull_meV_per_atom": 16, "magnetic_order": "none"}, "notes_on_the_results": {"notes": ["The free electrons' plasma energy is 3.89 eV (4.5 across c and 2.4 along c). The plasmon is given for light polarised across c, where the crystal conducts best. That polarisation's ε₁ first rises through zero at 1.05 eV, but with an ε₂ of 15 that is too damped to count as a plasmon. The lowest zero that is sharp, or has little loss, is the plasmon at 9.42 eV.", "Up to 8 eV, the mean ε₂ of the transitions between bands has a local peak of 37 at 2.4 eV. For light polarised across c, the ε₂ of the transitions between bands is already over 1 at 0.3 eV, the lowest energy that is looked at, so no onset is given. A clear window, in which it stays under 1 just above the plasmon, is looked for only where the plasmon lies under 5 eV.", "At 633 nm, depending on the polarisation, it reflects 52% across c and 55% along c, a contrast of 3 points.", "Between 0.5 and 5 eV, a small sphere of it in water absorbs with its most prominent peak at 1.14 eV, where its cross-section for each volume is 6.3 μm² per μm³ and ε is 3.4 + 15i for the polarisation that absorbs most. By 5 eV that cross-section has risen further, to 67. The sphere's plasmon needs ε₁ near −3.5 and a small ε₂.", "From 0.31 eV to 0.76 eV, ε₁ is negative for one polarisation and positive for another, and that is the widest of several such stretches. But to count as hyperbolic it has to be larger in size than ε₂ in both, and no such range is 0.05 eV wide. Within that stretch it comes nearest at 0.52 eV, where ε is −64 + 47i across c and 41 + 51i along c."]}, "run_times": {"this_property": ["r²SCAN single point with independent-particle optics (12 atoms, 324 k-points, 162-point k-mesh for the optics, 229 bands, k·p interpolation between the k-points): 4.8 min on 4 vCPUs (AMD EPYC)."]}}